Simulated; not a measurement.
{"material": "amorphous Al₀.₆Zr₀.₄O₁.₇ on Si", "family": "amorphous insulators on silicon, germanium and other cubic channels", "design": {"channel": "Si", "host": "Al", "guest": "Zr", "share": 0.4, "nitrogen": 0}, "what": "one periodic stack of amorphous Al₀.₆Zr₀.₄O₁.₇ and Si(001), with two interfaces", "formula": "Al28Zr19O96Si88", "method": "A stack is periodic, with two abrupt interfaces on Si(001), and has no native oxide, interlayer, hydrogen or fixed charge. The insulator has just enough extra anions to take the electrons of the faces' cut bonds. The insulator was melted and quenched between the faces by the learned potential PET-MAD, with every mass set to 25 u, under restraints that keep the channel whole, its back bonds free of anions, the anions apart and the film unpolarised. Then r²SCAN relaxed it for up to about eight steps at one k-point, with the channel's inner planes held, and lined up the two sides by the potentials at their atoms. The insulator's edges are medians over 6 cells of the glass alone, which PET-MAD quenched and r²SCAN relaxed. They are from PBE0 with 1/ε∞ of exact exchange, in one snapshot of PET-MAD's zero-point and 300 K vibrations. The channel's edges are HSE06's at r²SCAN's lattice, with the valence edge raised as spin–orbit coupling raises r²SCAN's. The code is our DFT code, but for the channel's lattice and spin–orbit shift and the glass's ε∞, which are VASP's.", "check_against_measurements": {"summary": "This method failed its check, against internal photoemission from one group on 12 channels and photoemission from seven groups on silicon. Between channels, a change in the insulator's conduction edge over the channel's valence edge was 0.68 eV off (root mean square), where 0.5 was allowed and predicting no change gives 0.70. A change of insulator was 0.69 eV off for electrons, against 0.64, and 0.87 for holes, against 0.92. Without silica, both were about twice as far off as predicting no change. Against internal photoemission, the conduction edges of insulators other than silica lay 0.5 eV too low on silicon, on average, and 0.5 eV too high on germanium. Barriers for holes were 0.7 eV too high on average, and Al₂O₃'s and HfO₂'s on silicon 0.9 to 2.3 eV too high. Nine of the alloy channels weren't compared, SiGe among them. The channel's gap, which the barrier for electrons subtracts, is unchecked, as are the density, the permittivity and the bonds.", "properties": {}}, "caveats": ["The potential feels no long-range field, and it sets where the ions near the interface end up, and so the interface's dipole. Melting eight pairs again in r²SCAN moved their mean barriers by up to 0.7 eV, and the standard errors leave that out.", "A stack has a gap if r²SCAN gives it over 0.3 eV at its one k-point. The others are averaged in, and the mean is unsound if they are the majority.", "By our own rule, a cell is partly crystallised if its cations' strongest Bragg peak is over half a perfect crystal's. Glassy ones have 0.15 to 0.4 of it, and some lie between.", "The hybrid's gaps of these glasses can miss those of real films by about 2 eV either way. Silica's is 9.9 eV against a measured 8.9 (Afanas'ev and Stesmans, 2000)."], "why_null": "On silicon, melts by this potential put the conduction edges of Al₂O₃, AlN and ZrO₂ 0.9 to 1.7 eV below those from internal photoemission, so such melts' barriers are left null where the cations are mostly Al or mostly Zr.", "against_photoemission": "This very pair wasn't compared. In the check's Al₂O₃ on Si, the insulator's conduction edge over the channel's valence edge is 1.37 eV below the median of 4 series of measurements (whose values span 0.6 eV), and the barrier for holes is 1.87 eV above the median of 6 series of measurements (whose values span 1.0 eV). This design may miss by another amount.", "this_stack": {"electron_barrier_ev": null, "hole_barrier_ev": null, "r2scan_gap_at_one_k_point_ev": 1.212}, "mean_of_all_stacks": {"electron_barrier_ev": null, "hole_barrier_ev": null, "percent_with_a_gap": 100.0}, "partly_crystallised": false, "strongest_bragg_peak_of_the_cations": 0.219, "mean_atom_of_the_channel_faces": {"bonds_to_insulator_anions": 2.0, "bonds_to_insulator_cations": 0.062, "bonds_along_the_face": 0.0, "share_with_under_four_bonds": 0.0}, "largest_force_left_ev_angstrom": 0.109, "quench_ps": 13.8, "structure_from_learned_potential": {"lattice_angstrom": [[10.88, 0.0, 0.0], [0.0, 10.88, 0.0], [0.0, 0.0, 31.951]], "sites_fractional": [["Si", 0.0123, 0.0254, 0.4247], ["Si", 0.2197, 0.2235, 0.4219], ["Si", 0.0237, 0.5059, 0.4248], ["Si", 0.2228, 0.7256, 0.4272], ["Si", 0.5173, 0.0011, 0.4288], ["Si", 0.716, 0.2207, 0.4347], ["Si", 0.5278, 0.5282, 0.4252], ["Si", 0.7422, 0.7227, 0.4243], ["Si", 0.1217, 0.3676, 0.3792], ["Si", 0.3752, 0.1147, 0.3859], ["Si", 0.1188, 0.8727, 0.3852], ["Si", 0.3756, 0.6286, 0.3845], ["Si", 0.6249, 0.3701, 0.387], ["Si", 0.8655, 0.1317, 0.3861], ["Si", 0.6303, 0.87, 0.3842], ["Si", 0.8762, 0.6107, 0.3826], ["Si", 0.9917, 0.2466, 0.3397], ["Si", 0.2477, 0.996, 0.3418], ["Si", 0.9959, 0.7474, 0.3414], ["Si", 0.253, 0.4992, 0.3408], ["Si", 0.4966, 0.2485, 0.3429], ["Si", 0.751, 0.9994, 0.3416], ["Si", 0.4995, 0.752, 0.341], ["Si", 0.7474, 0.491, 0.341], ["Si", 0.125, 0.125, 0.2979], ["Si", 0.375, 0.375, 0.2979], ["Si", 0.125, 0.625, 0.2979], ["Si", 0.375, 0.875, 0.2979], ["Si", 0.625, 0.125, 0.2979], ["Si", 0.875, 0.375, 0.2979], ["Si", 0.625, 0.625, 0.2979], ["Si", 0.875, 0.875, 0.2979], ["Si", 0.0, 0.0, 0.2554], ["Si", 0.25, 0.25, 0.2554], ["Si", 0.0, 0.5, 0.2554], ["Si", 0.25, 0.75, 0.2554], ["Si", 0.5, 0.0, 0.2554], ["Si", 0.75, 0.25, 0.2554], ["Si", 0.5, 0.5, 0.2554], ["Si", 0.75, 0.75, 0.2554], ["Si", 0.125, 0.375, 0.2128], ["Si", 0.375, 0.125, 0.2128], ["Si", 0.125, 0.875, 0.2128], ["Si", 0.375, 0.625, 0.2128], ["Si", 0.625, 0.375, 0.2128], ["Si", 0.875, 0.125, 0.2128], ["Si", 0.625, 0.875, 0.2128], ["Si", 0.875, 0.625, 0.2128], ["Si", 0.0, 0.25, 0.1703], ["Si", 0.25, 0.0, 0.1703], ["Si", 0.0, 0.75, 0.1703], ["Si", 0.25, 0.5, 0.1703], ["Si", 0.5, 0.25, 0.1703], ["Si", 0.75, 0.0, 0.1703], ["Si", 0.5, 0.75, 0.1703], ["Si", 0.75, 0.5, 0.1703], ["Si", 0.125, 0.125, 0.1277], ["Si", 0.375, 0.375, 0.1277], ["Si", 0.125, 0.625, 0.1277], ["Si", 0.375, 0.875, 0.1277], ["Si", 0.625, 0.125, 0.1277], ["Si", 0.875, 0.375, 0.1277], ["Si", 0.625, 0.625, 0.1277], ["Si", 0.875, 0.875, 0.1277], ["Si", 0.9982, 0.0023, 0.086], ["Si", 0.2451, 0.2575, 0.0848], ["Si", 0.9973, 0.5054, 0.0831], ["Si", 0.2478, 0.7533, 0.0835], ["Si", 0.4992, 0.0011, 0.0847], ["Si", 0.7489, 0.2534, 0.0849], ["Si", 0.4958, 0.5067, 0.0854], ["Si", 0.7493, 0.7526, 0.0847], ["Si", 0.1257, 0.3886, 0.0394], ["Si", 0.3748, 0.1315, 0.0445], ["Si", 0.1244, 0.8845, 0.042], ["Si", 0.3759, 0.6333, 0.0403], ["Si", 0.6291, 0.3884, 0.0443], ["Si", 0.8772, 0.1304, 0.0432], ["Si", 0.6241, 0.877, 0.0416], ["Si", 0.8762, 0.6352, 0.0398], ["Si", 0.0192, 0.2392, 0.001], ["Si", 0.2291, 0.0339, 0.0016], ["Si", 0.984, 0.7823, 0.9977], ["Si", 0.2778, 0.4888, 0.9958], ["Si", 0.4831, 0.2804, 0.0062], ["Si", 0.7677, 0.9885, 0.002], ["Si", 0.5182, 0.7385, 0.9966], ["Si", 0.7269, 0.5329, 0.9992], ["Zr", 0.0988, 0.04, 0.5196], ["Zr", 0.6207, 0.1465, 0.9193], ["O", 0.7799, 0.1613, 0.704], ["O", 0.0283, 0.2917, 0.8789], ["Al", 0.5286, 0.7531, 0.8154], ["Zr", 0.5014, 0.6647, 0.594], ["O", 0.9294, 0.6746, 0.5894], ["O", 0.0941, 0.4646, 0.8143], ["O", 0.649, 0.7323, 0.6765], ["Al", 0.9099, 0.2473, 0.6819], ["O", 0.9725, 0.5586, 0.8881], ["O", 0.4694, 0.4736, 0.4672], ["O", 0.2958, 0.4046, 0.6851], ["O", 0.382, 0.1167, 0.8275], ["O", 0.491, 0.0241, 0.9034], ["O", 0.6536, 0.3789, 0.5539], ["Zr", 0.0524, 0.6251, 0.8367], ["Al", 0.5827, 0.824, 0.7176], ["Zr", 0.2156, 0.5579, 0.7103], ["O", 0.1241, 0.1178, 0.4447], ["O", 0.7648, 0.5897, 0.7445], ["O", 0.668, 0.9612, 0.7207], ["O", 0.9541, 0.0625, 0.7625], ["Al", 0.9333, 0.8848, 0.9252], ["Al", 0.6084, 0.5159, 0.8536], ["O", 0.4646, 0.9316, 0.4692], ["Al", 0.0095, 0.2095, 0.77], ["Zr", 0.742, 0.2541, 0.8339], ["O", 0.8318, 0.8448, 0.8867], ["O", 0.6733, 0.6324, 0.5826], ["O", 0.9946, 0.0268, 0.9162], ["O", 0.0159, 0.8546, 0.5296], ["O", 0.5159, 0.505, 0.8979], ["Zr", 0.6815, 0.5459, 0.6908], ["Zr", 0.0865, 0.3715, 0.5188], ["O", 0.6219, 0.6333, 0.9858], ["O", 0.7705, 0.0632, 0.8327], ["O", 0.5917, 0.7421, 0.7635], ["O", 0.8263, 0.5799, 0.6532], ["O", 0.3955, 0.8596, 0.8005], ["O", 0.6739, 0.2034, 0.7753], ["Zr", 0.2779, 0.8573, 0.7497], ["Al", 0.365, 0.8584, 0.5035], ["Zr", 0.3583, 0.1384, 0.5628], ["Zr", 0.3419, 0.5302, 0.8902], ["O", 0.0844, 0.8537, 0.6217], ["O", 0.4149, 0.294, 0.527], ["O", 0.2999, 0.3604, 0.8593], ["O", 0.2604, 0.7748, 0.473], ["Al", 0.0513, 0.7672, 0.5728], ["O", 0.9583, 0.9962, 0.4727], ["O", 0.2071, 0.6573, 0.8718], ["Al", 0.4358, 0.2819, 0.8333], ["Zr", 0.7679, 0.7361, 0.6198], ["O", 0.926, 0.3373, 0.633], ["O", 0.8988, 0.6195, 0.8017], ["O", 0.375, 0.2911, 0.7774], ["Zr", 0.6757, 0.0024, 0.576], ["O", 0.1329, 0.5895, 0.6492], ["O", 0.8715, 0.8877, 0.9835], ["O", 0.4397, 0.2814, 0.6061], ["O", 0.4368, 0.8851, 0.7036], ["Zr", 0.9874, 0.5145, 0.6205], ["O", 0.79, 0.3865, 0.7097], ["O", 0.1218, 0.6167, 0.4343], ["O", 0.4177, 0.6595, 0.8421], ["O", 0.9611, 0.2797, 0.9554], ["O", 0.5376, 0.5094, 0.6469], ["Al", 0.6507, 0.0841, 0.6847], ["Al", 0.2907, 0.7648, 0.8396], ["O", 0.0092, 0.0661, 0.5742], ["O", 0.524, 0.4249, 0.8156], ["O", 0.0078, 0.2917, 0.7233], ["O", 0.7584, 0.2565, 0.481], ["Al", 0.7644, 0.283, 0.5349], ["O", 0.8951, 0.306, 0.7963], ["O", 0.2866, 0.9827, 0.9595], ["Al", 0.2005, 0.7384, 0.6385], ["O", 0.2193, 0.7509, 0.6984], ["O", 0.9285, 0.2921, 0.5447], ["O", 0.3753, 0.3758, 0.9937], ["O", 0.5116, 0.0534, 0.553], ["O", 0.1752, 0.2042, 0.5356], ["O", 0.7495, 0.4306, 0.8606], ["O", 0.2707, 0.9789, 0.5277], ["Al", 0.3891, 0.9123, 0.9273], ["O", 0.7863, 0.4774, 0.9568], ["O", 0.9951, 0.4366, 0.4688], ["O", 0.6148, 0.1106, 0.4408], ["Al", 0.7477, 0.9032, 0.8469], ["Zr", 0.7832, 0.0317, 0.7679], ["Al", 0.4433, 0.4382, 0.7668], ["Al", 0.9606, 0.1753, 0.911], ["O", 0.7159, 0.0426, 0.9585], ["O", 0.2623, 0.527, 0.9471], ["O", 0.6329, 0.6282, 0.4397], ["O", 0.2492, 0.0319, 0.751], ["O", 0.4629, 0.7941, 0.9538], ["O", 0.791, 0.8545, 0.7944], ["O", 0.8256, 0.7723, 0.4622], ["O", 0.7697, 0.1641, 0.5774], ["Zr", 0.9122, 0.4677, 0.7587], ["Al", 0.5011, 0.3773, 0.5644], ["O", 0.5582, 0.4203, 0.7264], ["O", 0.3246, 0.0439, 0.6169], ["O", 0.542, 0.2407, 0.9615], ["O", 0.1436, 0.2156, 0.8017], ["O", 0.3466, 0.5594, 0.7536], ["Zr", 0.8804, 0.4219, 0.9081], ["Al", 0.754, 0.6934, 0.7873], ["O", 0.0244, 0.7676, 0.9493], ["O", 0.1901, 0.6916, 0.576], ["O", 0.3301, 0.8828, 0.8763], ["O", 0.4118, 0.5176, 0.5689], ["O", 0.1271, 0.1393, 0.9897], ["Al", 0.6674, 0.2859, 0.7276], ["Al", 0.9245, 0.2059, 0.5947], ["Al", 0.4419, 0.9771, 0.8489], ["O", 0.8014, 0.2194, 0.8974], ["O", 0.5791, 0.8393, 0.6015], ["Al", 0.3536, 0.3934, 0.4895], ["O", 0.4073, 0.736, 0.5387], ["O", 0.83, 0.9127, 0.6167], ["O", 0.076, 0.4636, 0.5708], ["O", 0.5535, 0.2123, 0.6942], ["Al", 0.8763, 0.8727, 0.4993], ["O", 0.1757, 0.7667, 0.7981], ["O", 0.3633, 0.756, 0.63], ["Al", 0.1413, 0.3317, 0.8418], ["Zr", 0.4413, 0.9269, 0.6395], ["Zr", 0.4525, 0.3528, 0.6641], ["O", 0.5713, 0.2336, 0.8623], ["Al", 0.2939, 0.6128, 0.5432], ["O", 0.9548, 0.1205, 0.6469], ["Al", 0.9778, 0.9798, 0.6213], ["O", 0.2413, 0.4956, 0.5104], ["O", 0.5967, 0.0354, 0.6383], ["O", 0.2479, 0.3064, 0.4626], ["Al", 0.2866, 0.154, 0.7836], ["O", 0.6586, 0.6542, 0.8309], ["O", 0.0492, 0.5418, 0.7308], ["O", 0.5844, 0.8918, 0.8421], ["O", 0.7578, 0.9195, 0.5305]]}, "structure_after_r2scan": {"lattice_angstrom": [[10.88, 0.0, 0.0], [0.0, 10.88, 0.0], [0.0, 0.0, 31.951]], "sites_fractional": [["Si", 0.0117, 0.021, 0.4232], ["Si", 0.219, 0.2199, 0.4211], ["Si", 0.024, 0.5038, 0.4242], ["Si", 0.2226, 0.7221, 0.4267], ["Si", 0.5178, 0.0002, 0.4273], ["Si", 0.7172, 0.2177, 0.433], ["Si", 0.5274, 0.5254, 0.4243], ["Si", 0.7408, 0.7191, 0.4233], ["Si", 0.1221, 0.3659, 0.379], ["Si", 0.3756, 0.1137, 0.3856], ["Si", 0.1196, 0.87, 0.3848], ["Si", 0.3752, 0.6266, 0.3843], ["Si", 0.6257, 0.3684, 0.3866], ["Si", 0.8655, 0.1292, 0.3854], ["Si", 0.6304, 0.8681, 0.3839], ["Si", 0.8762, 0.6086, 0.3824], ["Si", 0.9916, 0.2461, 0.3393], ["Si", 0.2472, 0.9956, 0.3414], ["Si", 0.9954, 0.7456, 0.341], ["Si", 0.2527, 0.4985, 0.3405], ["Si", 0.4968, 0.2478, 0.3424], ["Si", 0.7498, 0.9977, 0.341], ["Si", 0.4989, 0.7508, 0.3407], ["Si", 0.7472, 0.4903, 0.3405], ["Si", 0.125, 0.125, 0.2979], ["Si", 0.375, 0.375, 0.2979], ["Si", 0.125, 0.625, 0.2979], ["Si", 0.375, 0.875, 0.2979], ["Si", 0.625, 0.125, 0.2979], ["Si", 0.875, 0.375, 0.2979], ["Si", 0.625, 0.625, 0.2979], ["Si", 0.875, 0.875, 0.2979], ["Si", 0.0, 0.0, 0.2554], ["Si", 0.25, 0.25, 0.2554], ["Si", 0.0, 0.5, 0.2554], ["Si", 0.25, 0.75, 0.2554], ["Si", 0.5, 0.0, 0.2554], ["Si", 0.75, 0.25, 0.2554], ["Si", 0.5, 0.5, 0.2554], ["Si", 0.75, 0.75, 0.2554], ["Si", 0.125, 0.375, 0.2128], ["Si", 0.375, 0.125, 0.2128], ["Si", 0.125, 0.875, 0.2128], ["Si", 0.375, 0.625, 0.2128], ["Si", 0.625, 0.375, 0.2128], ["Si", 0.875, 0.125, 0.2128], ["Si", 0.625, 0.875, 0.2128], ["Si", 0.875, 0.625, 0.2128], ["Si", 0.0, 0.25, 0.1703], ["Si", 0.25, 0.0, 0.1703], ["Si", 0.0, 0.75, 0.1703], ["Si", 0.25, 0.5, 0.1703], ["Si", 0.5, 0.25, 0.1703], ["Si", 0.75, 0.0, 0.1703], ["Si", 0.5, 0.75, 0.1703], ["Si", 0.75, 0.5, 0.1703], ["Si", 0.125, 0.125, 0.1277], ["Si", 0.375, 0.375, 0.1277], ["Si", 0.125, 0.625, 0.1277], ["Si", 0.375, 0.875, 0.1277], ["Si", 0.625, 0.125, 0.1277], ["Si", 0.875, 0.375, 0.1277], ["Si", 0.625, 0.625, 0.1277], ["Si", 0.875, 0.875, 0.1277], ["Si", 0.9992, 0.0009, 0.0859], ["Si", 0.247, 0.2554, 0.0846], ["Si", 0.9988, 0.5033, 0.0833], ["Si", 0.2494, 0.7513, 0.0836], ["Si", 0.5001, 0.9995, 0.0849], ["Si", 0.75, 0.2523, 0.0849], ["Si", 0.4977, 0.5043, 0.0853], ["Si", 0.7498, 0.7514, 0.0848], ["Si", 0.1264, 0.3859, 0.039], ["Si", 0.3755, 0.127, 0.0441], ["Si", 0.1254, 0.8813, 0.042], ["Si", 0.3773, 0.6301, 0.0401], ["Si", 0.6293, 0.3845, 0.0436], ["Si", 0.8774, 0.1285, 0.0429], ["Si", 0.6232, 0.8744, 0.0415], ["Si", 0.8756, 0.6311, 0.0402], ["Si", 0.0223, 0.2339, 0.0011], ["Si", 0.2304, 0.0289, 0.0012], ["Si", 0.9836, 0.7779, 0.9991], ["Si", 0.2814, 0.4839, 0.9963], ["Si", 0.4837, 0.2753, 0.006], ["Si", 0.7684, 0.9846, 0.0028], ["Si", 0.5201, 0.7337, 0.9967], ["Si", 0.7273, 0.5294, 0.9993], ["Zr", 0.1016, 0.0318, 0.5177], ["Zr", 0.6237, 0.1404, 0.9194], ["O", 0.7899, 0.1527, 0.7035], ["O", 0.0357, 0.281, 0.8782], ["Al", 0.5368, 0.7468, 0.8147], ["Zr", 0.5081, 0.6582, 0.591], ["O", 0.9374, 0.6663, 0.5889], ["O", 0.0998, 0.4569, 0.8139], ["O", 0.6595, 0.7237, 0.6763], ["Al", 0.9191, 0.2389, 0.6809], ["O", 0.9801, 0.5467, 0.8884], ["O", 0.4701, 0.4678, 0.4663], ["O", 0.3043, 0.3989, 0.6837], ["O", 0.3898, 0.1095, 0.8269], ["O", 0.4946, 0.017, 0.9033], ["O", 0.6561, 0.3677, 0.5531], ["Zr", 0.058, 0.6162, 0.8379], ["Al", 0.5922, 0.8165, 0.7165], ["Zr", 0.2244, 0.5511, 0.7092], ["O", 0.1234, 0.1135, 0.4437], ["O", 0.7733, 0.5802, 0.7442], ["O", 0.6771, 0.9537, 0.7203], ["O", 0.9631, 0.0542, 0.7623], ["Al", 0.9331, 0.8768, 0.9263], ["Al", 0.616, 0.5094, 0.8531], ["O", 0.4639, 0.9317, 0.4681], ["Al", 0.018, 0.2015, 0.7694], ["Zr", 0.7491, 0.2463, 0.8336], ["O", 0.8359, 0.8351, 0.8866], ["O", 0.6802, 0.6254, 0.581], ["O", 0.9954, 0.0178, 0.9163], ["O", 0.0196, 0.8467, 0.5282], ["O", 0.5224, 0.4969, 0.8972], ["Zr", 0.6906, 0.5373, 0.69], ["Zr", 0.0899, 0.3644, 0.5165], ["O", 0.624, 0.6299, 0.9845], ["O", 0.7786, 0.0558, 0.8321], ["O", 0.6006, 0.7352, 0.7628], ["O", 0.8334, 0.5703, 0.6518], ["O", 0.404, 0.8521, 0.7994], ["O", 0.6823, 0.196, 0.7747], ["Zr", 0.2852, 0.8496, 0.7489], ["Al", 0.3682, 0.8535, 0.502], ["Zr", 0.3589, 0.1308, 0.5619], ["Zr", 0.3492, 0.525, 0.8909], ["O", 0.0916, 0.8459, 0.6201], ["O", 0.4163, 0.285, 0.5256], ["O", 0.307, 0.3552, 0.8587], ["O", 0.262, 0.7676, 0.4731], ["Al", 0.0575, 0.759, 0.5712], ["O", 0.9597, 0.9882, 0.4714], ["O", 0.2145, 0.6505, 0.8707], ["Al", 0.4432, 0.276, 0.8329], ["Zr", 0.7752, 0.7268, 0.6186], ["O", 0.9333, 0.3279, 0.6319], ["O", 0.9088, 0.6136, 0.8006], ["O", 0.3843, 0.2842, 0.7768], ["Zr", 0.6797, 0.995, 0.575], ["O", 0.1429, 0.5818, 0.6478], ["O", 0.8716, 0.8829, 0.984], ["O", 0.4417, 0.2757, 0.6048], ["O", 0.4465, 0.876, 0.702], ["Zr", 0.9961, 0.5055, 0.6196], ["O", 0.7989, 0.3779, 0.7083], ["O", 0.1196, 0.6157, 0.435], ["O", 0.4262, 0.6529, 0.8412], ["O", 0.9647, 0.2737, 0.9549], ["O", 0.5456, 0.5005, 0.6463], ["Al", 0.6608, 0.0758, 0.6839], ["Al", 0.2985, 0.7575, 0.8383], ["O", 0.0118, 0.0576, 0.5728], ["O", 0.533, 0.4181, 0.8148], ["O", 0.0171, 0.2823, 0.7225], ["O", 0.7638, 0.2521, 0.4793], ["Al", 0.7693, 0.2757, 0.5332], ["O", 0.9029, 0.2977, 0.7953], ["O", 0.2868, 0.9768, 0.9588], ["Al", 0.2083, 0.7304, 0.6364], ["O", 0.2278, 0.7441, 0.697], ["O", 0.9332, 0.2836, 0.5433], ["O", 0.3752, 0.3683, 0.992], ["O", 0.5133, 0.0444, 0.5536], ["O", 0.1775, 0.1948, 0.5353], ["O", 0.756, 0.4227, 0.8602], ["O", 0.2734, 0.9714, 0.5273], ["Al", 0.3904, 0.9061, 0.9271], ["O", 0.7878, 0.473, 0.9565], ["O", 0.9949, 0.4357, 0.4688], ["O", 0.6136, 0.11, 0.4407], ["Al", 0.7554, 0.8962, 0.8463], ["Zr", 0.792, 0.0245, 0.7672], ["Al", 0.4526, 0.4311, 0.766], ["Al", 0.9667, 0.1673, 0.9106], ["O", 0.7171, 0.0364, 0.9585], ["O", 0.2676, 0.5247, 0.9472], ["O", 0.6302, 0.627, 0.4393], ["O", 0.2604, 0.0251, 0.75], ["O", 0.4638, 0.7874, 0.9535], ["O", 0.7996, 0.847, 0.7941], ["O", 0.8238, 0.766, 0.4618], ["O", 0.7741, 0.1567, 0.5763], ["Zr", 0.9223, 0.4606, 0.7583], ["Al", 0.5037, 0.3686, 0.5627], ["O", 0.5673, 0.412, 0.726], ["O", 0.3304, 0.0382, 0.6169], ["O", 0.5432, 0.234, 0.9611], ["O", 0.1526, 0.2091, 0.8008], ["O", 0.3557, 0.5521, 0.7525], ["Zr", 0.8839, 0.413, 0.9094], ["Al", 0.7627, 0.686, 0.7866], ["O", 0.0236, 0.7598, 0.9505], ["O", 0.1966, 0.6839, 0.5744], ["O", 0.3361, 0.8757, 0.8753], ["O", 0.4181, 0.5112, 0.5663], ["O", 0.1295, 0.1351, 0.9887], ["Al", 0.6766, 0.2782, 0.7268], ["Al", 0.9298, 0.1975, 0.5933], ["Al", 0.4493, 0.9704, 0.8489], ["O", 0.8072, 0.2128, 0.8969], ["O", 0.5864, 0.8309, 0.6006], ["Al", 0.3554, 0.3863, 0.4884], ["O", 0.4139, 0.7308, 0.5368], ["O", 0.8367, 0.9033, 0.6162], ["O", 0.0793, 0.4549, 0.5696], ["O", 0.565, 0.2057, 0.6924], ["Al", 0.88, 0.865, 0.498], ["O", 0.1847, 0.7599, 0.7967], ["O", 0.3705, 0.7482, 0.6282], ["Al", 0.1483, 0.3238, 0.8415], ["Zr", 0.4478, 0.9197, 0.6383], ["Zr", 0.4604, 0.3446, 0.6628], ["O", 0.5782, 0.2265, 0.8612], ["Al", 0.2993, 0.608, 0.5404], ["O", 0.9618, 0.1115, 0.6458], ["Al", 0.984, 0.9716, 0.6199], ["O", 0.2438, 0.4887, 0.5096], ["O", 0.6046, 0.0255, 0.638], ["O", 0.2444, 0.3016, 0.4628], ["Al", 0.2956, 0.1471, 0.7829], ["O", 0.6671, 0.6473, 0.8304], ["O", 0.0563, 0.5328, 0.7286], ["O", 0.5919, 0.8861, 0.8413], ["O", 0.7643, 0.9109, 0.5308]]}, "definitions": "The barrier for holes is the channel's valence edge less the insulator's, and that for electrons is the insulator's conduction edge less the channel's. By our own rule, the glass's valence edge passes over one filled level for every 20 anions, which in oxides usually puts it 0.2 to 0.7 eV under the highest, and with nitrogen can put it further. Its conduction edge passes over up to as many empty levels that are spread over fewer than ten atoms.", "run_times": ["r²SCAN and HSE06 on the channel's crystal in our DFT code (8 atoms): 26 s on 16 vCPUs (Intel Xeon).", "melt, quench and vibrations of the glass with PET-MAD, 6 runs (108 atoms): 985 to 3,198 s each on 4 vCPUs (AMD EPYC, Intel Xeon).", "r²SCAN relaxation of the glass in our DFT code, 6 runs (108 atoms): 69 to 282 s each on 16 vCPUs (AMD EPYC, Intel Xeon).", "levels of the glass in our DFT code, once with HSE06 and twice with dielectric-dependent PBE0, 6 runs (108 atoms): 236 to 320 s each on 16 vCPUs (AMD EPYC).", "melt and quench of the insulator on the channel with PET-MAD, 10 runs (231 atoms): 804 to 1,503 s each on 16 vCPUs (AMD EPYC, Intel Xeon).", "r²SCAN relaxation of the stack in our DFT code, 10 runs (231 atoms): 102 to 413 s each on 16 vCPUs (AMD EPYC, Intel Xeon)."]}